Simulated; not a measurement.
{"formula": "MnZn2", "space_group": "P6/mmm", "property": "magnetic ground state among collinear orders", "method": {"name": "r²SCAN", "program": "dft", "known_error": "On metals of V to Ni other than oxides and halides in our tests, it told rightly whether a magnet has a net moment or is an antiferromagnet in 82 of 96, made strong magnets' net moments 14% too large on average, and gave moments to 13 of 22 that have no magnetic order. Its competing phases and elements may have used any of our builds. Put on one zero, their energies agreed within 0.13 meV per atom in nine of ten, but about one magnetic run in fifty ended in another state."}, "notes": ["The moments are spins alone, and a site's is that within a sphere whose radius is about 0.4 of its atom's shortest bond.", "Plain r²SCAN's moments in the antiferromagnetic metals that we tested were about right where the measured ones are large, but 1 to 2 μB too high where those are about 2 μB or less. Plain r²SCAN also gives moments, small or large, to many metals that have no magnetic order.", "r²SCAN's large moments on Mn made several metals' volumes over 5% too large in our tests."], "caution": "Some of these results are doubtful; see the notes after them.", "structure": {"cell": {"a": 4.235, "c": 2.771}, "sites": [["Mn", "1a", 0, 0, 0], ["Zn", "2d", "1/3", "2/3", 0.5]], "relaxed_in": "r²SCAN", "starting_structure": "a calculated one from the Alexandria database"}, "values": {"magnetic_order": "antiferromagnetic", "kind_of_order_is_decided_in_this_method": true, "net_moment_μB_per_formula_unit": 0.0, "site_moments_μB": {"Mn": [3.89, -3.89]}, "list_of_orders": [{"order": "the ground state's order (spins opposed in none of the Mn–Mn pairs at 2.74 Å, 2/3 at 4.24 Å and 2/3 at 7.34 Å)", "energy_meV_per_magnetic_atom": -31}, {"order": "spins opposed in all of the Mn–Mn pairs at 2.74 Å, none at 4.24 Å and none at 7.34 Å", "energy_meV_per_magnetic_atom": -23}, {"order": "spins opposed in half of the Mn–Mn pairs at 2.74 Å, none at 4.24 Å and none at 7.34 Å", "energy_meV_per_magnetic_atom": -18.6}, {"order": "spins opposed in none of the Mn–Mn pairs at 2.74 Å, 2/3 at 4.24 Å and 1/3 at 7.34 Å", "energy_meV_per_magnetic_atom": -11.2}, {"order": "parallel spins", "energy_meV_per_magnetic_atom": 0}]}, "ground_state": {"method": "r²SCAN", "program": "dft", "energy_above_hull_meV_per_atom": 0}, "notes_on_the_results": {"notes": ["By their coarse meshes of k-points, the list's energies can be several meV off.", "Spins are parallel out to 2.77 Å, and opposed in 2/3 of the Mn–Mn pairs at 4.23 Å and in 2/3 at 5.06 Å. The spins form alternating (100) layers, 3.7 Å apart.", "This is the lowest state found from seven collinear starts. The list's distances and energies, per Mn, are from rougher runs with fewer k-points, on the structure relaxed from parallel spins. With the two compared states relaxed and with the full k-points, this state lies 31 meV per Mn below parallel spins. The list leaves out further states, from +84 up.", "By our own fit to the orders' energies, the couplings compete. So a non-collinear order, which this search leaves out, may be lower.", "In its magnetic order, a distortion strains the crystal by up to 0.3%, which is averaged out in the structure that is given."]}}